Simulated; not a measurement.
{"formula": "Fe2NiIr3", "space_group": "Cmmm", "property": "relaxed structure and formation energy", "method": {"name": "r²SCAN", "program": "dft", "known_error": "On magnetic metals in our tests, it missed measured formation enthalpies by 0.08 eV per atom and volumes by 2% on average. Its competing phases and elements may have used any of our builds. Put on one zero, their energies agreed within 0.13 meV per atom in nine of ten, but about one magnetic run in fifty ended in another state."}, "notes": ["A learned potential took the relaxation's first steps, and DFT finished it. No distortion of lower symmetry was looked for, except any that an order of spins or orbitals brings, so the crystal may be unstable against one.", "The values with spin–orbit coupling rest on a further run, with no atom moved and the spins started along c. All the others leave it out.", "The hull is built from a list of measured and predicted phases of these elements, in the same method. Most of those were relaxed by a learned potential and then loosely by DFT, which in a few left the potential's cell as it was.", "In our tests the cohesive energies of 22 transition metals missed by 0.4 eV per atom on average, and a compound carries its elements' errors in proportion.", "The states at the Fermi level are averaged over about 0.1 eV.", "A label such as Fe1 counts that element's sites, in the structure's order.", "The formation energy is relative to ferromagnetic bcc Fe, ferromagnetic fcc Ni and fcc Ir.", "Our list of phases has no other structure of this formula, so none was compared.", "r²SCAN puts the magnetic metals Cr, Fe and Co too low in energy beside many of their compounds, so one that has been made can seem unstable, most of all where that element is among its competing phases. In our tests, the formation energies of CoSb, Co₂P, Zr₂Co, HfCo₂, FeGe, FeSi and Cr₃Si lay about 0.1 to 0.2 eV per atom above measured ones, but those of Pt's alloys with Cr or Fe (CrPt₃, FePt, FePt₃ and Fe₃Pt) lay about as far below.", "r²SCAN can give a metal moments that are too large, or that the real one lacks, and can choose the wrong order."], "caution": "Some of these results are doubtful; see the notes after them.", "values": {"formation_energy_eV_per_atom": -0.103, "energy_above_hull_meV_per_atom": 43, "cohesive_energy_eV_per_atom": 6.0, "band_gap_eV": 0.0, "states_at_fermi_level_per_eV_per_atom": 0.56, "unenhanced_sommerfeld_coefficient_mJ_per_K2_per_mol_of_atoms": 1.31, "density_g_per_cm3": 15.86, "volume_Å3_per_atom": 13.04, "magnetic_order": "antiferromagnetic", "kind_of_order_is_decided_in_this_method": true, "net_moment_μB_per_formula_unit": 0.0, "formation_energy_with_spin_orbit_eV_per_atom": -0.104, "band_gap_with_spin_orbit_eV": 0.0, "states_at_fermi_level_with_spin_orbit_per_eV_per_atom": 0.57, "dimensions_of_bonding": 3, "is_polar": false, "nearest_neighbours_Å": {"Ni–Ir": 2.59, "Fe–Ir": 2.6}, "neighbours": {"Fe1": "8 Ir (4 at 2.60 and 4 at 2.61 Å) and 4 Fe at 2.75 Å [cuboctahedron]", "Fe2": "8 Ir at 2.60 Å and 4 Ni at 2.75 Å [cuboctahedron]", "Fe3": "8 Ir at 2.60 Å and 4 Fe (2 at 2.75 and 2 at 2.76 Å) [cuboctahedron]", "Ni": "8 Ir at 2.59 Å, 2 Fe at 2.75 Å and 2 Ni at 2.75 Å [cuboctahedron]", "Ir1": "2 Ni at 2.59 Å, 6 Fe at 2.60 Å and 4 Ir at 2.76 Å [cuboctahedron]", "Ir2": "3 Ni at 2.59 Å, 5 Fe (4 at 2.60 and 1 at 2.61 Å) and 4 Ir (2 at 2.74 and 2 at 2.76 Å) [cuboctahedron]"}, "lowest_mixture_of_other_formulas": [{"formula": "FeIr", "space_group": "Pm-3m", "share_of_atoms": 0.481, "formation_energy_eV_per_atom": -0.2, "structure_is_by_analogy": true}, {"formula": "FeIr7", "space_group": "Fm-3m", "share_of_atoms": 0.296, "formation_energy_eV_per_atom": -0.071, "structure_is_from": "Alexandria"}, {"formula": "FeNi3", "space_group": "Pm-3m", "share_of_atoms": 0.222, "formation_energy_eV_per_atom": -0.13, "structure_is_from": "the Materials Project"}], "energy_above_that_mixture_meV_per_atom": 43}, "structure": {"cell": {"a": 3.89, "b": 11.668, "c": 6.894}, "sites": [["Fe", "2a", 0, 0, 0], ["Fe", "2d", 0, 0, 0.5], ["Fe", "4i", 0, 0.3339, 0], ["Ni", "4j", 0, 0.3334, 0.5], ["Ir", "4l", 0, 0.5, 0.2507], ["Ir", "8n", 0, 0.1676, 0.2509]], "relaxed_in": "r²SCAN", "before_relaxation": {"source": "a calculated one from the Alexandria database", "space_group": "Cmmm", "cell": {"a": 3.791, "b": 11.365, "c": 7.21}, "sites": [["Fe", "2a", 0, 0, 0], ["Fe", "2d", 0, 0, 0.5], ["Fe", "4i", 0, 0.3355, 0], ["Ni", "4j", 0, 0.3344, 0.5], ["Ir", "4l", 0, 0.5, 0.2485], ["Ir", "8n", 0, 0.167, 0.2478]]}}, "notes_on_the_results": {"notes": ["In its magnetic order, a distortion shifts atoms by up to 0.01 Å, which is averaged out in the structure that is given."]}, "run_times": {"relaxation_and_ground_state": ["The learned potential PET-OMat, first guess at the structure, which DFT may not use (12 atoms): 10 s on 4 vCPUs (AMD EPYC).", "r²SCAN single point (12 atoms, 72 k-points, spin-polarised): 5.6 min on 4 vCPUs (Intel Xeon).", "r²SCAN single point (12 atoms, 300 k-points, spin-polarised, light settings): 31 s on 16 vCPUs (AMD EPYC).", "r²SCAN relaxation, 6 runs (spin-polarised): from 17 s (12 atoms, 240 k-points, 7 steps) to 2.4 min (24 atoms, 120 k-points, 7 steps) on 16 vCPUs, summing to 7.3 min.", "r²SCAN single point (12 atoms, 300 k-points, light settings): 24 s on 4 vCPUs (Intel Xeon).", "r²SCAN single point, 26 runs (spin-polarised): from 8 s (12 atoms, 300 k-points, light settings) to 85 s (24 atoms, 160 k-points, light settings) on 16 vCPUs, summing to 14 min.", "r²SCAN single point with band energies (24 atoms, 378 k-points, bands at 228 k-points, spin-polarised): 3.8 min on 16 vCPUs (Intel Xeon).", "r²SCAN single point with density of states (24 atoms, 60 k-points, 480-point k-mesh for the density of states, spin-polarised): 35 s on 16 vCPUs (AMD EPYC).", "r²SCAN+SOC single point with density of states (24 atoms, 60 k-points, 480-point k-mesh for the density of states): 3.0 min on 16 vCPUs (AMD EPYC).", "Together these used 8.1 vCPU-hours."]}}